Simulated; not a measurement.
{"formula": "La3AsO3", "space_group": "R-3", "property": "band gap under pressure", "method": {"name": "r²SCAN, from cells of slightly less and more volume with the shape and atoms relaxed, at 0 K", "program": "dft", "known_error": "In our tests of r²SCAN on nine mostly stiff crystals without moments, the gap's dE/d ln V was on average 1.0 eV from the measured one and its dE/dP 7 meV per GPa, though a soft crystal's error per GPa can be many times that."}, "caution": "Some of these results are doubtful; see the notes after them.", "values": {"gap_slope_with_pressure_meV_per_GPa": -9.3, "gap_slope_with_log_volume_eV": 0.77, "least_direct_gap_slope_with_log_volume_eV": 0.75, "hydrostatic_bulk_modulus_GPa": 82.6}, "structure": {"cell": {"a": 7.06, "c": 21.808}, "sites": [["La", "18f", 0.0031, 0.3577, 0.4031], ["As", "6c", 0, 0, 0.1665], ["O", "18f", 0.0089, 0.3212, 0.6251]], "relaxed_in": "r²SCAN", "starting_structure": "a calculated one from the Alexandria database"}, "ground_state": {"method": "r²SCAN", "program": "dft", "energy_above_hull_meV_per_atom": 83, "band_gap_eV": 0.8, "magnetic_order": "none"}, "notes_on_the_results": {"notes": ["With 2% less and more volume (steps of 0.02 in ln V), and the shape and atoms relaxed, the pressure changes by +1.73 and −1.57 GPa, which is a bulk modulus of 82.6 GPa. Each 1% of volume changes a by 0.33% and c by 0.34%.", "The r²SCAN gap changes by −15 meV when squeezed and by +16 meV when stretched, so dE/d ln V is 0.77 eV and dE/dP is −9.3 meV per GPa.", "The least direct gap changes by −15 meV when squeezed and by +15 meV when stretched, so its dE/d ln V is 0.75 eV and its dE/dP is −9.0 meV per GPa.", "A slope of under 1 eV in the volume is within the method's error, so even its sign is unsure.", "The remaining notes are on the crystal's structure and ground state.", "Another structure of this formula, one built by analogy with a form of La₃SbO₃, in space group C2/m, lies 57 meV per atom below the crystal.", "At its size, the gap in r²SCAN is typically 20 to 40% too narrow, by our tests, and can be under half the real one."]}, "run_times": {"this_property": ["r²SCAN relaxation in a fixed cell, 7 runs (14 atoms, 162 k-points): from 14 s (4 steps) to 31 s (5 steps) on 16 vCPUs (Intel Xeon), summing to 2.5 min.", "r²SCAN single point with band energies, 3 runs (14 atoms, 81 k-points, bands at 16 k-points): 22 to 32 s each on 4 vCPUs (Intel Xeon), summing to 76 s.", "Together these used 45 vCPU-minutes."]}}